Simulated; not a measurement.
{"formula": "YF3", "space_group": "P6_3cm", "property": "band gap under pressure", "method": {"name": "r²SCAN, from cells of slightly less and more volume with the shape and atoms relaxed, at 0 K", "program": "dft", "known_error": "In our tests of r²SCAN on nine mostly stiff crystals without moments, the gap's dE/d ln V was on average 1.0 eV from the measured one and its dE/dP 7 meV per GPa, though a soft crystal's error per GPa can be many times that."}, "notes": ["The remaining notes are on the crystal's structure and ground state.", "The gap of a halide in r²SCAN is typically 25 to 35% too narrow, by our tests."], "caution": "Some of these results are doubtful; see the notes after them.", "structure": {"cell": {"a": 6.763, "c": 6.949}, "sites": [["Y", "6c", 0.3245, 0, 0], ["F", "2a", 0, 0, 0.0734], ["F", "4b", "1/3", "2/3", 0.4561], ["F", "6c", 0.2716, 0, 0.3311], ["F", "6c", 0.3852, 0, 0.6737]], "relaxed_in": "r²SCAN", "starting_structure": "a guess, made by putting other elements into another crystal's structure, and relaxing or resizing it with learned potentials"}, "values": {"gap_slope_with_pressure_meV_per_GPa": 41.8, "gap_slope_with_log_volume_eV": -5.65, "least_direct_gap_slope_with_log_volume_eV": -6.21, "hydrostatic_bulk_modulus_GPa": 135}, "ground_state": {"method": "r²SCAN", "program": "dft", "energy_above_hull_meV_per_atom": 29, "band_gap_eV": 8.52, "magnetic_order": "none"}, "notes_on_the_results": {"notes": ["With 2% less and more volume (steps of 0.02 in ln V), and the shape and atoms relaxed, the pressure changes by +2.82 and −2.58 GPa, which is a bulk modulus of 135 GPa. Each 1% of volume changes a by 0.35% and c by 0.29%.", "The r²SCAN gap changes by +111 meV when squeezed and by −115 meV when stretched, so dE/d ln V is −5.65 eV and dE/dP is 41.8 meV per GPa.", "The least direct gap changes by +124 meV when squeezed and by −125 meV when stretched, so its dE/d ln V is −6.21 eV and its dE/dP is 46.0 meV per GPa.", "Its elastic constants didn't settle whether the structure is mechanically stable, and these results are for it with its symmetry kept.", "The remaining notes are on the crystal's structure and ground state.", "The crystal lies 29 meV per atom above another structure of this formula, a measured one (COD 4124705) in space group Pnma."]}, "run_times": {"this_property": ["r²SCAN relaxation in a fixed cell, 5 runs (24 atoms, 6×6×6 k-mesh): from 13 s (1 step) to 20 s (4 steps) on 16 vCPUs (AMD EPYC), summing to 84 s.", "r²SCAN single point with band energies, 3 runs (24 atoms, 4×4×4 k-mesh): from 9 s (bands at 40 k-points) to 13 s (bands at 39 k-points) on 16 vCPUs (AMD EPYC), summing to 32 s.", "Together these used 31 vCPU-minutes."]}}